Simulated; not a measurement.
{"formula": "PbSnTe2", "space_group": "P4/mmm", "property": "spin–orbit splittings at the band edges", "method": {"name": "r²SCAN with spin–orbit coupling", "program": "dft", "known_error": "In our tests on 11 semiconductors with no atom heavier than tellurium, r²SCAN's split-off energies were typically 5% under the measured ones (in Carrier and Wei, arXiv:cond-mat/0403409), while its gaps are usually too narrow, and its spin splittings have had only one test against measurement (Sakano et al., arXiv:1205.3005)."}, "notes": ["The bands, and so the gap, were made self-consistent with spin–orbit coupling, with no atom moved.", "The remaining notes are on the crystal's structure and ground state.", "Without spin–orbit coupling, the gap in r²SCAN+rVV10 of a compound of Pb, Bi or Po can be far wider than the real one, as it is in PbTe and Bi₂Te₃.", "With spin–orbit coupling a gap in r²SCAN+rVV10 is usually too narrow, so it needn't be nearer the real one than the gap without."], "values": {"r²SCAN_gap_without_the_coupling_eV": 0.16, "r²SCAN_gap_with_the_coupling_eV": 0.0}, "structure": {"cell": {"a": 4.537, "c": 6.414}, "sites": [["Pb", "1a", 0, 0, 0], ["Sn", "1d", 0.5, 0.5, 0.5], ["Te", "1b", 0, 0, 0.5], ["Te", "1c", 0.5, 0.5, 0]], "relaxed_in": "r²SCAN+rVV10", "starting_structure": "an ordered model of a disordered alloy, made by putting other elements into a structure from the Materials Project or the Crystallography Open Database and relaxing it with the learned potential PET-OMat"}, "ground_state": {"method": "r²SCAN+rVV10", "program": "dft", "energy_above_hull_meV_per_atom": 8, "magnetic_order": "none"}, "notes_on_the_results": {"notes": ["With the coupling any gap is under 0.05 eV in this functional, so there are no band edges to tell of."]}, "run_times": {"this_property": ["r²SCAN single point, 2 runs (4 atoms): 3 s (256 k-points) and 4 s (64 k-points) on 4 vCPUs.", "r²SCAN single point with band energies, 3 runs (4 atoms, 245 k-points): from 4 s (bands at 4 k-points) to 7 s (bands at 100 k-points) on 4 vCPUs, summing to 16 s.", "r²SCAN+SOC single point with band energies (4 atoms, 108 k-points, with a search for the band edges over many further k-points): 8 s on 16 vCPUs (AMD EPYC).", "Together these used 3.7 vCPU-minutes."]}}